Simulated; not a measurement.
{"formula": "Tb2O2S", "space_group": "P-3m1", "property": "dielectric response", "method": {"name": "r²SCAN perturbation theory, at 0 K", "program": "our DFT code", "known_error": "In our tests against measurements, in r²SCAN, electronic permittivities of main-group and closed-shell compounds were typically 4% too high (65 crystals), and static ones under 20 were 4% off (85, mostly measured at room temperature); in oxides with 4f in the core, three electronic ones were within 7% and four static ones under 30 were 1 to 22% off."}, "notes": ["The indices and the reflectance, at normal incidence, hold well below the gap and above the vibrations, and the polarisability is by Clausius and Mossotti's relation. A single permittivity is a mean over directions, and the single index and the reflectance follow from the mean electronic permittivity. The principal indices are listed lowest first, and the birefringence is their spread.", "Tensors have x along a and y in the plane of a and b, and a Born tensor is that of the atom at its site's listed position, with a row for each direction of the field.", "The listed frequencies are harmonic, at Γ and transverse, with each degenerate set given once. Stability away from Γ wasn't calculated.", "The remaining notes are on the crystal's structure and ground state.", "Tb is calculated as trivalent, with its 4f electrons held in the core, so their moment and levels are left out. Its PAW file is pslibrary's, regenerated with an added f projector that was set by agreement with VASP.", "Tb's filled 4f level can really lie above the anions' bands, and narrow the gap greatly.", "The gap in r²SCAN is usually too narrow, unless a real 4f level lies inside it."], "values": {"static_permittivity": 13.0, "electronic_permittivity": 4.8, "ionic_permittivity": 8.24, "refractive_index": 2.19, "principal_refractive_indices": [2.185, 2.193, 2.193], "birefringence": 0.008, "reflectance_below_the_gap": 0.139, "electronic_polarisability_Å3_per_formula_unit": 11.1, "static_permittivity_tensor": [[12.9, 0, 0], [0, 12.9, 0], [0, 0, 13.3]], "electronic_permittivity_tensor": [[4.81, 0, 0], [0, 4.81, 0], [0, 0, 4.77]], "born_charges_e": [{"site": "Tb", "mean": 3.8, "tensor": [[3.76, 0, 0], [0, 3.76, 0], [0, 0, 3.89]]}, {"site": "O", "mean": -2.68, "tensor": [[-2.66, 0, 0], [0, -2.66, 0], [0, 0, -2.73]]}, {"site": "S", "mean": -2.24, "tensor": [[-2.2, 0, 0], [0, -2.2, 0], [0, 0, -2.33]]}], "infrared_active_frequencies_cm-1": [205, 248, 375, 446], "permittivity_that_each_adds": [2.85, 2.27, 2.54, 0.58], "other_optical_frequencies_cm-1": [108, 196, 442, 468], "highest_polar_longitudinal_frequency_cm-1": 557}, "structure": {"cell": {"a": 3.812, "c": 6.618}, "sites": [["Tb", "2d", "1/3", "2/3", 0.2827], ["O", "2d", "1/3", "2/3", 0.6289], ["S", "1a", 0, 0, 0]], "relaxed_in": "r²SCAN", "starting_structure": "a calculated one from the Materials Project"}, "ground_state": {"method": "r²SCAN", "program": "our DFT code", "energy_above_hull_meV_per_atom": 0, "magnetic_order_without_4f_moments": "none"}, "notes_on_the_results": {"notes": ["Of the 8.24 that the ions add to the mean permittivity, 2.85 comes from the vibration at 205 cm⁻¹ (kinetic energy 90% S and 10% Tb), 2.54 from that at 375 cm⁻¹ (91% O) and 2.27 from that at 248 cm⁻¹ (75% S, 14% Tb and 11% O). The polar vibrations' mean frequency, weighted by what each adds and taken over inverse squares, is 256 cm⁻¹.", "The lowest optical vibration's kinetic energy is 98% Tb, and the highest one's 99% O.", "The structure's symmetry forbids piezoelectricity."]}, "run_times": {"this_property": ["Our DFT code, r²SCAN DFPT Γ-point phonons, permittivity and Born charges with their ground state (5 atoms, 144 k-points, 144-point k-mesh for the field's response in a reduced basis, 400-point k-mesh for the sum of the electric susceptibility): 47 s on 4 vCPUs (AMD EPYC)."]}}